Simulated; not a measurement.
{"formula": "KMnHP3O10", "space_group": "C2/c", "property": "surface energy and band edges", "of": {"face": "(1 0 -1)", "termination": "O (out of PO), with P (out of PO) at 1.47 Å and 2 O at 1.72 Å beneath it as cut"}, "method": {"name": "r²SCAN+U (U = 1.7 eV on Mn) on a slab, with HSE06 for the band edges that are marked so", "program": "dft", "known_error": "Magnets with a gap are untested, and on ten faces of other crystals ionisation energies were on average 0.8 eV too low in r²SCAN and 0.4 eV off in HSE06, and up to 1.7 and 1.1 too low. No slab in those tests had a U."}, "notes": ["The slab was started in the crystal's magnetic order, and no other was tried at the face.", "The moments are sizes, for each element's outermost atoms, however deep those lie. Each is within a sphere whose radius is about 0.4 of its atom's shortest bond, so a change in that bond at the face changes the value by that alone.", "The cut isn't flat, but goes round some atoms.", "The cut breaks 7.8 K–O (3.04 to 3.37 Å) and 3.9 Mn–O (1.94 Å) bonds per nm², for the two new faces together.", "The slab is bare and stoichiometric. A learned potential (PET-OMat) chose its cut and starting positions, from which r²SCAN+U relaxed it, with its middle held. A reconstruction may have been missed.", "The remaining notes are on the crystal's structure and ground state.", "In our tests on oxides, the gap in r²SCAN with a U missed measured ones by 0.5 eV on average, and was about as often too wide as too narrow.", "r²SCAN+U can choose the wrong magnetic order, or give one to a crystal that really has none."], "caution": "Some of these results are doubtful; see the notes after them.", "structure": {"cell": {"a": 12.197, "b": 8.177, "c": 9.253, "beta": 109.55}, "sites": [["K", "4e", 0, 0.0503, 0.25], ["Mn", "4c", 0.25, 0.25, 0], ["H", "4d", 0.25, 0.25, 0.5], ["P", "4e", 0, 0.6289, 0.25], ["P", "8f", 0.2078, 0.431, 0.294], ["O", "8f", 0.0654, 0.278, 0.8911], ["O", "8f", 0.0842, 0.4908, 0.6999], ["O", "8f", 0.18, 0.2859, 0.3788], ["O", "8f", 0.2161, 0.0599, 0.1], ["O", "8f", 0.2367, 0.1127, 0.8242]], "relaxed_in": "r²SCAN+U (U = 1.7 eV on Mn)", "starting_structure": "a calculated one from the Materials Project", "slab": {"atoms": 192, "thickness_A": 25.3, "surface_cell": {"a": 8.18, "b": 12.6, "gamma": 90.0}}}, "values": {"surface_energy_J_per_m2": 0.37, "ionisation_energy_eV": 7.66, "electron_affinity_eV": 6.66, "ionisation_energy_hse06_eV": 8.71, "electron_affinity_hse06_eV": 6.08, "gap_at_face_eV": 1.0, "tensile_surface_stress_averaged_over_directions_N_per_m": 1.2, "outer_atoms_move_out_from_slab_middle_A": {"O": -0.31}, "moment_within_spheres_of_topmost_atoms_μB": {"Mn": 3.33}, "their_moment_within_spheres_in_the_crystal_μB": {"Mn": 3.37}}, "ground_state": {"method": "r²SCAN+U", "program": "dft", "energy_above_hull_meV_per_atom": 0, "magnetic_order": "antiferromagnetic"}, "notes_on_the_results": {"notes": ["In HSE06 the crystal and the slab may have their open shells in different states, so its band edges are less sure.", "In the slab's middle, the orbitals that have a U started from the crystal's own filling. Near its faces they went on from a thinner slab's, which had started from that too. The free atoms were slightly shaken. Some or all of the outer Mn ions ended in another filling than the crystal's. The outer ions' other fillings weren't searched, and one may lie lower."]}, "run_times": {"this_property": ["The learned potential PET-OMat, first guess at the structure, which DFT may not use (64 atoms): 23 s on 4 vCPUs (AMD EPYC).", "The learned potential PET-OMat, screening and relaxations of candidate slabs, 8 runs: from 8 s (at most 96 atoms) to 38 min (at most 200 atoms, 12 faces) on 16 vCPUs, summing to 73 min.", "r²SCAN+U relaxation in a fixed cell, 10 runs (spin-polarised): from 2.1 min (64 atoms, 18 k-points, 10 steps) to 17 min (192 atoms, 6 k-points, cell with vacuum, 11 steps) on 16 vCPUs (AMD EPYC), summing to 69 min.", "r²SCAN+U single point, 15 runs (spin-polarised): from 22 s (64 atoms, 18 k-points) to 9.9 min (128 atoms, 21 k-points, cell with vacuum) on 16 vCPUs (AMD EPYC), summing to 46 min.", "r²SCAN+U single point (192 atoms, 25 k-points, spin-polarised, cell with vacuum): 22 min on 32 vCPUs (AMD EPYC).", "r²SCAN+U single point with band energies, 3 runs (spin-polarised): from 18 s (64 atoms, 12 k-points, bands at 1 k-point) to 14 min (192 atoms, 6 k-points, bands at 17 k-points, cell with vacuum) on 16 vCPUs (AMD EPYC), summing to 27 min.", "HSE06 single point with band energies (64 atoms, 12 k-points, bands at 1 k-point, spin-polarised): 46 s on 32 vCPUs (AMD EPYC).", "HSE06 single point, 2 runs (128 atoms, spin-polarised, cell with vacuum): 67 min (2 k-points) and 6.9 h (4 k-points) on 32 vCPUs (Intel Xeon).", "Together these used 325 vCPU-hours.", "These runs were for 4 cuts of its faces together."]}}